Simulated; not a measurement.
{"title": "First ligand exchange, on Si(100)-(2×1), with one OH and one H on each dimer, and every OH on the same side of the row: AlCl₃ monomer binds at O–H and loses Cl as HCl", "sort": "first ligand exchange", "process": "Steps of this sort occur in a precursor's half-cycle of atomic layer deposition. These molecules and this surface are one of many combinations that were calculated for comparison, and need not be a working process.", "equation": "O–H* + AlCl₃ → O–AlCl₂* + HCl", "notation": "A star marks what is bound to the surface. AlCl₃ arrives as a monomer. Such compounds can form dimers or chains, and the energies leave out what it takes to part those.", "surface": "Si(100)-(2×1), with one OH and one H on each dimer, and every OH on the same side of the row", "molecules": ["AlCl₃, aluminium trichloride", "HCl, hydrogen chloride"], "series": [{"series": "on several surfaces: AlCl₃ monomer binds at X–H and loses Cl as HCl", "what_changes": "the surface", "here": "Si(100)-(2×1), with one OH and one H on each dimer, and every OH on the same side of the row"}, {"series": "on Si(100)-(2×1), with one OH and one H on each dimer, and every OH on the same side of the row: MCl₃ binds at O–H and loses Cl as HCl", "what_changes": "the central atom M", "here": "Al (monomer)"}, {"series": "on Si(100)-(2×1), with one OH and one H on each dimer, and every OH on the same side of the row: AlL₃ binds at O–H and loses L as HL", "what_changes": "the ligand L", "here": "Cl (monomer)"}, {"series": "on Si(100)-(2×1), with one OH and one H on each dimer, and every OH on the same side of the row: AlCl₃ monomer loses one Cl after another, the first as it arrives from the gas", "what_changes": "the number of ligands already lost", "here": 0}], "method": {"slab": "The slab was cut from the bulk crystal, with 7 atomic layers and an H-capped back. The lowest 2 layers and their H are held. The best arrangements from annealing with the learned potential PET-MAD-S were at most 0.01 eV lower in DFT. The cell has r²SCAN+rVV10's own lattice constants. For this record DFT relaxed all but the 32 held atoms of the slab's 84 (Si₅₆H₂₄O₄), in a periodic cell of 10.87 by 10.87 Å at 90° (1.18 nm²) that is 27.5 Å high. Any DFT that went into making the slab beforehand, as for its lattice constants, was done in our DFT code, another plane-wave PAW code.", "dft": "Plane-wave PAW DFT in VASP 6.6.1, with a cutoff of 500 eV, a 2×2 mesh of k-points shifted from Γ by 0.5 and 0.5 of a step, Gaussian smearing of 0.01 eV and a dipole correction. Each gas is one molecule in a box, at the same cutoff. The PAW datasets are VASP's Al, Cl_h, H_GW, O_GW_new and Si, whose projectors are applied in real space on slabs. Structures were converged on r²SCAN+rVV10's own forces, to 0.03 eV/Å unless a doubt says otherwise, by our optimiser, in which a learned potential only chooses the next point. Each energy is then a single point from a fresh start, with its total moment held at a whole number. Where a closed shell on a slab had orbitals that polarise easily, or a narrow gap, a start with opposed moments was tried too, and a triplet if that won, if the gap was narrow or, in r²SCAN+rVV10, if one atom had filled and empty levels close together. A molecule with a small gap was tried at other total moments. Other methods began from r²SCAN+rVV10's moments, and on a slab kept an open shell's total. The lowest state is given, and that search can miss a lower one. The values in HSE06-D3(BJ), rev-vdW-DF2 and RPBE are such single points on r²SCAN+rVV10's structures, and not those methods' own minima or saddles. RPBE has no dispersion term, so can put a state that dispersion binds, as it does a large adsorbed molecule, far too high. Short launches in RPBE start each run, seed its spins, and print the charges of r²SCAN+rVV10's orbitals, which they then hold still. Their energies and forces, of which VASP can warn, aren't used.", "search": "Paths were searched with the potential PET-MAD (PET-MAD-S 1.6, learned from r²SCAN without spin), with D3(BJ) added. From 4 choices of reacting atoms it relaxed 220 poses with the bonds half made, tried to climb from 29 of them to saddles, and drove the bonds from 20 other starts, and found 28 paths, repeats included. The choices were of these sorts: at an OH bonded to one Si, with that group's own hydrogen; at an OH bonded to one Si, with that group's own hydrogen, from a start that also touches an OH bonded to one Si. A second learned potential made 141 further searches for saddles and relaxed 200 poses of the adsorbed gas. 5 of the lowest paths were then tried in DFT. The record gives one that runs downhill from the gas if there is one, and otherwise the lowest, preferring those without side reactions. Each saddle has a negative curvature in DFT, and was followed down on both sides. A lower path, or another reaction altogether, may exist. Any barrier between the gas and the path's start wasn't searched for in DFT.", "clusters": "A value “on a cluster” is the slab's in HSE06-D3(BJ), plus the named method's less HSE06-D3(BJ)'s on H8AlCl3O2Si3, which is cut from each structure around the reacting atoms, with H on its 6 cut bonds. A gas is its own cluster. Those runs are PySCF's, all-electron and scalar-relativistic (X2C), with density fitting and no counterpoise correction. The functionals are in x2c-TZVPPall with added diffuse functions, and the VV10 and rVV10 terms are evaluated on densities that were converged without them. CCSD(T) is on restricted Hartree–Fock orbitals in x2c-TZVPPall, with a frozen core, and without the empty natural orbitals that MP2 and HSE06 hardly fill. MP2 adds those orbitals and the step to x2c-QZVPPall with diffuse functions, without extrapolating. Whatever the cluster leaves out, such as most of a molecule's binding by dispersion, stays the hybrid's. As a test of the cut, the change from r²SCAN+rVV10 to HSE06-D3(BJ) in the barrier differs by 0.03 eV between cluster and slab, or 3% of that value. In six other cases, ωB97M-V's values on a cluster lay a mean 0.07 eV (6%) from its values on the whole slab in our DFT code, mostly binding more, and 0.19 eV (25%) for one adsorption.", "zero_point_terms": "They are harmonic, from the vibrations of 10 atoms at and around the reacting bonds, with all the others held. Each is for r²SCAN+rVV10's own states, and needn't suit a method whose value is between others. DFT's are from central differences of 0.03 Å, which soften the turning of an X–H, so that a free H₂'s or HF's reads up to about 200i cm⁻¹. "}, "known_errors": ["This sort of step missed our check against measurements. Against 4 measured apparent activation energies, of silanes with silica's OH and of water with Al–CH₃, with zero-point terms added, r²SCAN+rVV10 was off by 0.27 eV on average (31% of their mean size), and too low in 2. On the same structures the error was 0.26 eV (30%) in HSE06-D3(BJ), 0.28 eV (33%) in rev-vdW-DF2, 0.48 eV (56%) in RPBE. Of 5 differences over 0.3 eV between those cases, r²SCAN+rVV10 had the right sign in 3, and was off by 0.45 eV (55%) on average. One reference was measured in supercritical CO₂, and one is our slope through two measured rates. No barrier of a metal precursor, or on a nitride, was checked. As a rough test of energies, one molecule's ligand exchanges in r²SCAN+rVV10 released this share of a whole cycle's measured heat, which includes the film's condensation: 72% for Al₂O₃. These checks, and any counts of repeated searches, are from calculations in our DFT code, another code. On our DFT code's structures for 81 cases, VASP's barriers and energies differed from that code's by a mean 0.016 eV in r²SCAN+rVV10 (1.4% of their mean size), by 0.009 eV or less in HSE06-D3(BJ) and RPBE (under 1%), and by 0.031 eV in rev-vdW-DF2 (3%). In the 38 quickest of 64 cases that were repeated whole, r²SCAN+rVV10's values differed by a median 0.013 eV (1%). But three of those searches ended with another path or site, and had values up to fourfold, or 1.5 eV, apart.", "In 97 random steps of this kind, searched with one potential, a second search with twice the tries found a path more than 0.1 eV lower, or one with no barrier, in 16, where barriers averaged 0.9 eV. Three slower ones hadn't ended, and neither search can find a mechanism that wasn't among its routes.", "In our DFT code, a finer k-mesh moved barriers and reaction energies by under 0.01 eV on average (under 1%), and by 0.17 eV at most.", "Energies are electronic ones, extrapolated to no smearing, with no zero-point, thermal or entropy terms and no spin–orbit coupling. They hold for this slab and coverage, and the slab's size wasn't varied for this case."], "reacting_bonds": {"site_and_mechanism": "at an OH bonded to one Si, with that group's own hydrogen, from a start that also touches an OH bonded to one Si", "bonds_to_form": ["H82–Cl86", "Al85–O81"], "bonds_to_break": ["O81–H82"], "pairs_that_the_search_drew_together": ["Al85–O75"], "bonds_free_to_break_or_stay": ["Al85–Cl86"]}, "outcome": "One saddle was found on the path.", "values": [{"quantity": "barrier", "definition": "The energy of the saddle less that of the path's start.", "eV": {"r²SCAN+rVV10": 0.96, "CCSD(T) on a cluster": 1.07, "HSE06-D3(BJ)": 0.98, "rev-vdW-DF2": 0.91, "RPBE": 0.77, "ωB97M-V on a cluster": 1.02}, "agreement": "The slab's 3 methods with dispersion span 0.07 eV, or 7% of r²SCAN+rVV10's value.", "zero_point_term_to_add_eV": {"r²SCAN+rVV10": -0.08}}, {"quantity": "saddle's energy from the gas", "definition": "The energy of the saddle less that of the reactants apart. It's negative where the saddle lies below the gas's level.", "eV": {"r²SCAN+rVV10": -1.07, "CCSD(T) on a cluster": -0.99, "HSE06-D3(BJ)": -1.08, "rev-vdW-DF2": -1.0, "RPBE": -0.03, "ωB97M-V on a cluster": -1.06}, "agreement": "The slab's 3 methods with dispersion agree on the sign, and span 0.08 eV, or 7% of r²SCAN+rVV10's value.", "zero_point_term_to_add_eV": {"r²SCAN+rVV10": -0.02}}, {"quantity": "reverse barrier", "definition": "The energy of the saddle less that of the path's end.", "eV": {"r²SCAN+rVV10": 0.56, "CCSD(T) on a cluster": 0.69, "HSE06-D3(BJ)": 0.57, "rev-vdW-DF2": 0.54, "RPBE": 0.48, "ωB97M-V on a cluster": 0.6}, "agreement": "The slab's 3 methods with dispersion span 0.03 eV, or 5% of r²SCAN+rVV10's value.", "zero_point_term_to_add_eV": {"r²SCAN+rVV10": 0.0}}, {"quantity": "adsorption energy", "definition": "The energy of the path's start less that of the reactants apart. It's negative where the gas binds, before it reacts. Only places near the reacting sites were searched.", "eV": {"r²SCAN+rVV10": -2.03, "CCSD(T) on a cluster": -2.05, "HSE06-D3(BJ)": -2.06, "rev-vdW-DF2": -1.91, "RPBE": -0.79, "ωB97M-V on a cluster": -2.08}, "agreement": "The slab's 3 methods with dispersion agree on the sign, and span 0.15 eV, or 7% of r²SCAN+rVV10's value. RPBE, without dispersion, has the same sign as r²SCAN+rVV10.", "zero_point_term_to_add_eV": {"r²SCAN+rVV10": 0.06}}, {"quantity": "reaction energy", "definition": "The energy of the products apart less that of the reactants apart. It's negative where the step releases energy. The surface after was relaxed from this path's end, and may not be in its lowest form.", "eV": {"r²SCAN+rVV10": -1.1, "CCSD(T) on a cluster": -1.24, "HSE06-D3(BJ)": -1.14, "rev-vdW-DF2": -1.03, "RPBE": -0.45, "ωB97M-V on a cluster": -1.21}, "agreement": "The slab's 3 methods with dispersion agree on the sign, and span 0.11 eV, or 10% of r²SCAN+rVV10's value. RPBE, without dispersion, has the same sign as r²SCAN+rVV10.", "zero_point_term_to_add_eV": {"r²SCAN+rVV10": -0.07}}, {"quantity": "reaction energy before anything leaves", "definition": "The energy of the path's end less that of the reactants apart.", "eV": {"r²SCAN+rVV10": -1.63, "CCSD(T) on a cluster": -1.68, "HSE06-D3(BJ)": -1.65, "rev-vdW-DF2": -1.54, "RPBE": -0.51, "ωB97M-V on a cluster": -1.66}, "agreement": "The slab's 3 methods with dispersion agree on the sign, and span 0.11 eV, or 7% of r²SCAN+rVV10's value. RPBE, without dispersion, has the same sign as r²SCAN+rVV10.", "zero_point_term_to_add_eV": {"r²SCAN+rVV10": -0.02}}, {"quantity": "desorption energy of what leaves", "definition": "The energy of the products apart less that of the path's end. It includes the surface's relaxation afterwards, and no barrier to it was searched for.", "eV": {"r²SCAN+rVV10": 0.52, "CCSD(T) on a cluster": 0.44, "HSE06-D3(BJ)": 0.51, "rev-vdW-DF2": 0.51, "RPBE": 0.05, "ωB97M-V on a cluster": 0.45}, "agreement": "The slab's 3 methods with dispersion agree on the sign, and span 0.01 eV, or 2% of r²SCAN+rVV10's value. RPBE, without dispersion, has the same sign as r²SCAN+rVV10.", "zero_point_term_to_add_eV": {"r²SCAN+rVV10": -0.05}}], "rate_constants": {"about": "log₁₀ of rates in s⁻¹ over one saddle at one site, by harmonic transition-state theory. Each takes its method's energies, and r²SCAN+rVV10's quantum vibrations of the atoms that the zero-point terms cover, with those under 50 cm⁻¹ raised to that. The spread is that of the methods with dispersion. It isn't the whole error, since tunnelling, other paths, anharmonic motion and the other atoms' entropy are left out. None is given where a barrier is too low for the theory, or from a molecule that the method binds by under 3kT. They haven't been checked against measurements, and aren't rates of growth or etching.", "tables": [{"of": "From the path's start over the saddle. The molecule can desorb instead, so this doesn't rank gases by how readily they react.", "rates": [{"celsius": 100, "log10_per_second": {"r²SCAN+rVV10": 0.7, "CCSD(T) on a cluster": -0.7, "HSE06-D3(BJ)": 0.5, "rev-vdW-DF2": 1.4, "RPBE": 3.3, "ωB97M-V on a cluster": -0.1}, "spread_in_decades": 2.1}, {"celsius": 200, "log10_per_second": {"r²SCAN+rVV10": 3.2, "CCSD(T) on a cluster": 2.1, "HSE06-D3(BJ)": 3.0, "rev-vdW-DF2": 3.8, "RPBE": 5.3, "ωB97M-V on a cluster": 2.6}, "spread_in_decades": 1.7}, {"celsius": 300, "log10_per_second": {"r²SCAN+rVV10": 4.9, "CCSD(T) on a cluster": 3.9, "HSE06-D3(BJ)": 4.7, "rev-vdW-DF2": 5.3, "RPBE": 6.6, "ωB97M-V on a cluster": 4.3}, "spread_in_decades": 1.4}, {"celsius": 400, "log10_per_second": {"r²SCAN+rVV10": 6.0, "CCSD(T) on a cluster": 5.2, "HSE06-D3(BJ)": 5.9, "rev-vdW-DF2": 6.4, "RPBE": 7.5, "ωB97M-V on a cluster": 5.6}, "spread_in_decades": 1.2}]}, {"of": "Backwards from the path's end over the saddle. The molecule can desorb instead, so this doesn't rank gases by how readily they react.", "rates": [{"celsius": 100, "log10_per_second": {"r²SCAN+rVV10": 4.8, "CCSD(T) on a cluster": 3.0, "HSE06-D3(BJ)": 4.6, "rev-vdW-DF2": 5.0, "RPBE": null, "ωB97M-V on a cluster": 4.2}, "spread_in_decades": 2.0}, {"celsius": 200, "log10_per_second": {"r²SCAN+rVV10": 6.3, "CCSD(T) on a cluster": 4.9, "HSE06-D3(BJ)": 6.2, "rev-vdW-DF2": 6.5, "RPBE": null, "ωB97M-V on a cluster": 5.9}, "spread_in_decades": 1.6}, {"celsius": 300, "log10_per_second": {"r²SCAN+rVV10": 7.4, "CCSD(T) on a cluster": 6.2, "HSE06-D3(BJ)": 7.3, "rev-vdW-DF2": 7.5, "RPBE": null, "ωB97M-V on a cluster": 7.0}, "spread_in_decades": 1.3}, {"celsius": 400, "log10_per_second": {"r²SCAN+rVV10": 8.1, "CCSD(T) on a cluster": 7.1, "HSE06-D3(BJ)": 8.0, "rev-vdW-DF2": 8.2, "RPBE": null, "ωB97M-V on a cluster": 7.8}, "spread_in_decades": 1.1}]}]}, "notes": ["A separate search over sites and conformers found no product of this equation alone that lies more than 0.05 eV below this path's.", "HSE06-D3(BJ)'s exact exchange is on VASP's coarser grid (PRECFOCK = Fast). "], "states": {"about": "All of these are r²SCAN+rVV10's, unless a key names another method. An atom's number is its place in the cell, and a bonded neighbour is any atom within about 1.3 times the sum of the covalent radii, which at a saddle can be a mere contact. Energies count from the surface before the step, with any arriving gas far away. An imaginary wavenumber is from DFT's curvature along a direction that the optimiser's model gave, so its size is roughly a lower limit. Stiff vibrations are the harmonic ones above 1300 cm⁻¹, of the atoms around the reacting bonds alone. A slab's gap and edges are those of the whole thin slab at its k-points, surface states and underside included, so they aren't the material's own. Those points omit Γ, so they can overstate even the slab's gap, and serve only to compare states. Where a molecule has no bound empty level, its LUMO is a state of its box. The dipole is the whole cell's, and is positive where its positive end is on top. Bader's charges are left out where their basins were doubtful, and on a slab with covalent bonds between like atoms, where their signs can mislead. Hirshfeld's are on another scale, and are usually several times smaller. ", "in_order": [{"state": "the surface before the step", "is": "a minimum", "lengths_Å": {"O81–H82": 0.96}, "stiff_vibrations_per_cm": [3783, 3785], "bonded_neighbours_Å": {"O75": "H76 0.96, Si50 1.67", "O81": "H82 0.96, Si55 1.67", "H82": "O81 0.96"}, "hirshfeld_charges_e": {"O75": -0.3, "O81": -0.3, "H82": 0.17}, "gap_eV": {"r²SCAN+rVV10": 1.55, "HSE06-D3(BJ)": 1.99}, "band_edges_from_the_vacuum_eV": {"r²SCAN+rVV10": {"highest_filled": -4.94, "lowest_empty": -3.39}, "HSE06-D3(BJ)": {"highest_filled": -5.25, "lowest_empty": -3.26}}, "dipole_e_Å": 0.22}, {"state": "the arriving gas", "is": "a molecule of AlCl₃", "lengths_Å": {"Al85–Cl86": 2.06}, "bonded_neighbours_Å": {"Al85": "Cl88 2.06, Cl87 2.06, Cl86 2.06", "Cl86": "Al85 2.06"}, "hirshfeld_charges_e": {"Al85": 0.51, "Cl86": -0.17}, "homo_lumo_gap_eV": {"r²SCAN+rVV10": 6.52, "HSE06-D3(BJ)": 7.16}}, {"state": "the path's start", "is": "a minimum", "energy_eV": -2.03, "lengths_Å": {"H82–Cl86": 3.86, "Al85–O81": 1.83, "O81–H82": 1.0, "Al85–O75": 4.11, "Al85–Cl86": 2.14}, "stiff_vibrations_per_cm": [3128, 3780], "bonded_neighbours_Å": {"O75": "H76 0.96, Si50 1.69", "O81": "H82 1.00, Si55 1.75, Al85 1.83", "H82": "O81 1.00", "Al85": "O81 1.83, Cl87 2.10, Cl88 2.12, Cl86 2.14", "Cl86": "Al85 2.14"}, "hirshfeld_charges_e": {"O75": -0.25, "O81": -0.23, "H82": 0.14, "Al85": 0.39, "Cl86": -0.16}, "gap_eV": {"r²SCAN+rVV10": 1.58, "HSE06-D3(BJ)": 2.01}, "dipole_e_Å": -0.39}, {"state": "the saddle", "is": "a saddle", "energy_eV": -1.07, "lengths_Å": {"H82–Cl86": 1.67, "Al85–O81": 1.83, "O81–H82": 1.09, "Al85–O75": 2.05, "Al85–Cl86": 2.67}, "angles_deg": {"O81–H82–Cl86": 148, "Al85–Cl86–H82": 53, "H82–O81–Al85": 90, "Cl86–Al85–O81": 70}, "stiff_vibrations_per_cm": [1860, 3697], "bonded_neighbours_Å": {"O75": "H76 0.97, Si50 1.73, Al85 2.05", "O81": "H82 1.09, Si55 1.70, Al85 1.83", "H82": "O81 1.09, Cl86 1.67", "Al85": "O81 1.83, O75 2.05, Cl87 2.10, Cl88 2.11, Cl86 2.67", "Cl86": "H82 1.67, Al85 2.67"}, "hirshfeld_charges_e": {"O75": -0.22, "O81": -0.25, "H82": 0.08, "Al85": 0.42, "Cl86": -0.24}, "gap_eV": {"r²SCAN+rVV10": 1.55, "HSE06-D3(BJ)": 1.99}, "dipole_e_Å": -0.76}, {"state": "the path's end", "is": "a minimum", "energy_eV": -1.63, "lengths_Å": {"H82–Cl86": 1.33, "Al85–O81": 1.74, "O81–H82": 1.67, "Al85–O75": 1.9, "Al85–Cl86": 4.06}, "stiff_vibrations_per_cm": [2230, 3678], "bonded_neighbours_Å": {"O75": "H76 0.97, Si50 1.77, Al85 1.90", "O81": "Si55 1.66, Al85 1.74", "H82": "Cl86 1.33", "Al85": "O81 1.74, O75 1.90, Cl88 2.10, Cl87 2.10", "Cl86": "H82 1.33"}, "hirshfeld_charges_e": {"O75": -0.21, "O81": -0.33, "H82": 0.07, "Al85": 0.44, "Cl86": -0.07}, "gap_eV": {"r²SCAN+rVV10": 1.55, "HSE06-D3(BJ)": 1.99}, "dipole_e_Å": -0.48}, {"state": "the surface after the step", "is": "a minimum", "lengths_Å": {"Al85–O81": 1.72, "Al85–O75": 1.92}, "stiff_vibrations_per_cm": [3688], "bonded_neighbours_Å": {"O75": "H76 0.97, Si50 1.76, Al85 1.92", "O81": "Si55 1.63, Al85 1.72", "Al85": "O81 1.72, O75 1.92, Cl88 2.11, Cl87 2.11"}, "hirshfeld_charges_e": {"O75": -0.21, "O81": -0.38, "Al85": 0.44}, "gap_eV": {"r²SCAN+rVV10": 1.54, "HSE06-D3(BJ)": 1.98}, "band_edges_from_the_vacuum_eV": {"r²SCAN+rVV10": {"highest_filled": -5.84, "lowest_empty": -4.31}, "HSE06-D3(BJ)": {"highest_filled": -6.15, "lowest_empty": -4.17}}, "dipole_e_Å": -0.37}, {"state": "the leaving gas", "is": "a molecule of HCl", "lengths_Å": {"H82–Cl86": 1.28}, "stiff_vibrations_per_cm": [2970], "bonded_neighbours_Å": {"H82": "Cl86 1.28", "Cl86": "H82 1.28"}, "hirshfeld_charges_e": {"H82": 0.11, "Cl86": -0.11}, "homo_lumo_gap_eV": {"r²SCAN+rVV10": 7.79, "HSE06-D3(BJ)": 8.31}}]}, "structures": {"about": "Positions in Å of the reacting groups and the atoms that hold them, with the vacuum along +z. The slab is periodic in its plane, so two bonded atoms may be printed a cell apart. The minima and saddles are r²SCAN+rVV10's.", "the path's start": "Si50 6.02 7.71 14.89; Si55 8.63 10.27 14.83; O75 5.91 8.52 16.38; H76 5.58 8.05 17.16; O81 7.87 10.44 16.40; H82 7.13 9.79 16.54; Al85 8.34 11.50 17.82; Cl86 10.44 11.14 18.01; Cl87 7.10 10.81 19.36; Cl88 8.05 13.49 17.16", "the saddle": "Si50 6.04 7.71 14.89; Si55 8.59 10.30 14.78; O75 5.86 8.53 16.41; H76 5.05 8.38 16.92; O81 7.79 10.63 16.24; H82 8.32 11.26 16.97; Al85 7.06 9.66 17.62; Cl86 8.69 11.55 18.57; Cl87 8.25 8.03 18.24; Cl88 5.35 10.38 18.61", "the path's end": "Si50 6.03 7.66 14.82; Si55 8.62 10.27 14.95; O75 5.83 8.32 16.44; H76 5.42 7.72 17.08; O81 8.01 10.38 16.49; H82 9.30 10.79 17.46; Al85 6.68 9.73 17.40; Cl86 10.44 11.10 18.08; Cl87 7.32 8.66 19.09; Cl88 5.15 11.13 17.69"}, "run_times": ["search for the step's paths with the learned potential PET-MAD and D3(BJ) (88 atoms): 2,301 s on 16 vCPUs (AMD EPYC).", "first guesses at the step's saddles with the learned potential PET-MAD and D3(BJ) (88 atoms): 355 s on 16 vCPUs (AMD EPYC).", "searches for saddles and their ends with a learned potential, and not DFT, 3 runs (88 atoms): 11 to 68 s each on one shared H100.", "relaxations with a learned potential, and not DFT, 2 runs (86 to 88 atoms): 18 to 29 s each on one shared H100.", "checks of the proposed structures with the learned potential PET-MAD and D3(BJ), 2 runs (88 atoms): 45 to 210 s each on 8 vCPUs (AMD EPYC).", "search for the lowest product with the learned potential PET-MAD and D3(BJ) (88 atoms): 278 s on 16 vCPUs (AMD EPYC).", "single points of a molecule or a capped cluster in HSE06-D3(BJ), ωB97M-V, r²SCAN+rVV10, in a triple-zeta basis, in PySCF, 7 runs (2 to 17 atoms): 12 to 216 s each on 8 vCPUs (AMD EPYC).", "CCSD(T) of a molecule or a capped cluster in a triple-zeta basis, with MP2 in a quadruple-zeta one, in PySCF, 3 runs (2 to 13 atoms): 9 to 138 s each on 8 vCPUs (AMD EPYC).", "CCSD(T) of a molecule or a capped cluster in a triple-zeta basis, with MP2 in a quadruple-zeta one, in PySCF, 4 runs (15 to 17 atoms): 426 to 945 s each on 16 vCPUs (AMD EPYC)."]}